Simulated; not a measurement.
{"material": "amorphous B₅₁H₂₈N₂₁ at 2.017 g/cm³", "nominal_atomic_percent": {"B": 51.0, "H": 28.0, "N": 21.0}, "how_its_cells_were_made": "Learned potentials (NEPs) cooled 6 melts of about 124 atoms (starting temperature 3200 to 3400 K) at 7.1 to 30 K/ps, at the stated density. Of several coolings of each, the amorphous one of lowest energy was annealed by the learned potential PET-MAD. The amorphous ones were 5 from NEP89. VASP, in r²SCAN+rVV10 without spin, then relaxed each glass's atoms at 0 K. Springs hindered gas molecules from forming while it was hot. The density is an input. So fast a quench leaves far more dangling bonds than a real film has, and the composition may really crystallise or unmix.", "remarks": ["Some of these results are doubtful; see the notes after them."], "cell": "Number 1 of 5. One cell's values scatter about the glass's.", "atoms_in_the_cell": {"B": 63, "H": 35, "N": 26}, "structure": {"method": "A learned potential's quench, last relaxed in r²SCAN+rVV10 by our DFT code.", "cubic_cell_side_angstrom": 9.617, "positions_angstrom": {"B": [[7.96, 8.53, 5.37], [2.02, 5.26, 1.57], [1.85, 8.53, 7.91], [0.13, 6.56, 5.16], [8.25, 3.45, 9.41], [0.29, 1.43, 4.64], [6.89, 6.25, 4.54], [4.31, 8.17, 7.64], [8.46, 1.85, 5.71], [1.63, 5.7, 5.68], [6.96, 1.69, 4.69], [3.11, 0.09, 4.46], [2.86, 5.62, 4.36], [2.62, 0.5, 7.29], [8.36, 0.73, 4.33], [1.92, 6.18, 7.25], [1.23, 2.84, 3.89], [3.87, 8.0, 9.37], [2.71, 3.72, 4.08], [9.11, 1.35, 2.86], [3.09, 4.78, 2.82], [0.56, 4.19, 8.39], [0.02, 3.36, 2.72], [5.78, 4.62, 8.96], [0.05, 6.86, 3.48], [8.29, 3.97, 3.63], [5.91, 7.88, 1.04], [7.61, 3.25, 5.05], [0.44, 4.58, 1.52], [1.93, 1.31, 4.01], [7.37, 1.32, 3.06], [1.66, 0.47, 5.45], [8.91, 5.48, 2.59], [0.13, 4.88, 5.82], [8.12, 5.14, 7.69], [8.99, 7.59, 7.54], [6.13, 7.66, 3.42], [4.66, 2.22, 8.16], [1.76, 6.96, 4.49], [0.99, 0.33, 7.15], [9.39, 3.34, 4.85], [7.05, 0.11, 1.97], [0.75, 6.3, 1.94], [8.07, 2.7, 2.32], [2.37, 6.48, 2.77], [2.05, 2.2, 8.82], [6.9, 1.66, 0.18], [2.69, 0.56, 0.16], [6.69, 1.15, 7.45], [2.56, 0.29, 2.74], [7.65, 8.89, 9.31], [6.82, 2.96, 3.53], [2.33, 8.44, 5.34], [8.49, 5.68, 4.32], [3.13, 4.31, 8.35], [9.08, 0.51, 7.64], [1.79, 3.61, 2.31], [3.85, 7.27, 2.34], [0.75, 8.77, 6.0], [6.69, 6.81, 8.5], [4.27, 6.48, 8.16], [1.49, 3.91, 5.33], [4.44, 6.18, 4.45]], "H": [[5.77, 3.4, 3.19], [8.81, 2.51, 8.92], [7.97, 5.73, 1.9], [5.97, 1.28, 5.17], [1.82, 3.21, 6.21], [2.23, 2.78, 1.62], [4.21, 4.6, 2.42], [3.21, 8.98, 3.31], [9.23, 7.93, 3.22], [4.61, 8.94, 8.65], [5.37, 8.18, 7.09], [2.56, 5.44, 0.54], [4.38, 0.27, 1.58], [0.7, 1.45, 0.78], [5.57, 4.8, 5.56], [9.58, 0.58, 2.11], [4.22, 0.43, 4.73], [1.65, 9.24, 2.35], [6.65, 3.6, 1.1], [7.1, 3.37, 7.71], [9.02, 5.41, 0.02], [0.4, 7.05, 1.05], [7.15, 3.96, 5.88], [1.91, 8.25, 0.51], [5.91, 4.77, 0.56], [3.67, 3.1, 4.45], [6.7, 6.39, 3.23], [3.7, 1.76, 1.66], [4.67, 2.43, 6.96], [4.25, 3.49, 0.22], [8.5, 9.1, 4.25], [7.55, 9.25, 6.18], [6.01, 7.96, 5.46], [0.97, 6.93, 8.96], [6.01, 0.5, 6.75]], "N": [[7.44, 0.41, 0.59], [6.03, 1.66, 8.64], [5.54, 5.93, 8.36], [4.44, 3.66, 8.85], [9.42, 4.47, 0.09], [5.61, 5.65, 5.03], [4.72, 7.25, 3.47], [8.62, 8.87, 8.29], [8.11, 1.44, 7.11], [6.72, 7.82, 9.48], [9.22, 7.81, 5.95], [3.1, 5.68, 7.95], [3.49, 0.77, 1.53], [7.4, 2.91, 0.95], [3.07, 8.66, 6.96], [9.42, 4.63, 7.28], [7.92, 6.52, 7.79], [1.47, 1.38, 0.15], [6.52, 8.42, 2.23], [3.27, 1.34, 8.42], [6.77, 7.8, 4.82], [0.99, 7.18, 7.96], [1.9, 3.57, 8.44], [2.5, 8.65, 9.4], [7.23, 4.13, 8.38], [4.47, 7.63, 1.02]]}}, "density": {"method": "It's an input.", "g_per_cm3": 2.02}, "pressure": {"method": "The static pressure at that density, in r²SCAN+rVV10 by our DFT code.", "known_error": "It was within 1.5 GPa of VASP's in 19 films. It depends on the quench, and isn't a prediction of a deposited film's stress.", "gpa": 2.9}, "thermal_conductivity": {"method": "Calculated by the harmonic theory of Allen and Feldman, in r²SCAN+rVV10 without spin, by our plane-wave PAW DFT code. That relaxed the cell's atoms again at its volume, to 0.003 eV/Å, and found its force constants by perturbation theory, at 500 eV and the k-point (¼, ¼, ¼). They were interpolated to 4×4×4 wavevectors, with the long-ranged forces of the Born charges. A mode's diffusivity sums its couplings to the others by the heat flux, and we gave that sum's delta function a Gaussian's standard deviation of 2.2 meV, which is four spacings of the lower half of the modes. The modes have Bose–Einstein statistics, and the structure is frozen at every temperature. Anharmonicity, the long free paths of sound waves, any electrons' heat and a film's interfaces are left out.", "known_error": "It failed its check, and can read far too low. For 17 films of silicon nitride, silicon and carbon at room temperature, it gave a median 0.7 of the measured value, and 0.4 to 1.0 for eight in ten. It told them apart no better than one constant does. Hydrogenated silicon came out at a third of the measured value, and a bulk diamond-like carbon at under a tenth. Three carbon films read 0.8 to 1.5 at room temperature, and 0.4 to 0.9 at 100 K.", "cautions": ["Some of these results are doubtful; see the notes after them."], "at_300_k_w_per_m_k": 1.16, "along_x_y_and_z_at_300_k_w_per_m_k": [1.15, 1.16, 1.16], "by_temperature_w_per_m_k": {"100 K": 0.383, "150 K": 0.624, "200 K": 0.835, "250 K": 1.01, "300 K": 1.16, "400 K": 1.37, "500 K": 1.51, "600 K": 1.6}, "notes_on_the_results": {"cautions": ["In this cell, halving or doubling the Gaussian changes the value at 100 K by 23%."]}}, "dielectric_response": {"method": "Perturbation theory in r²SCAN+rVV10 by our DFT code, on a shifted 2×2×2 mesh, with the ions' part from the harmonic modes at Γ. One soft mode can dominate that part in a cell.", "known_error": "These weren't checked against measurements, and defect levels in a quenched cell's gap can inflate them. In 16 cells the electronic constant was a median 7% above that of a method in VASP, and the static one 11%.", "electronic_dielectric_constant": 5.12, "static_dielectric_constant": 6.56, "mean_born_charges_e": {"B": 0.85, "H": -0.07, "N": -1.96}}, "notes_on_the_results": {"remarks": ["1 of the 6 melts ended with crystallites or stacked layers, and is left out."]}, "run_times": ["r²SCAN+rVV10 relaxation, perturbation theory with a field and Allen–Feldman sums in our DFT code (124 atoms): 486 s on 16 vCPUs (AMD EPYC)."]}